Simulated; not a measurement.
{"formula": "YAgS2", "space_group": "Pnma", "property": "elastic stiffness", "method": {"name": "r²SCAN, from the stresses under strains of about 1% with the atoms relaxed, at 0 K", "program": "dft", "known_error": "In our tests of r²SCAN on semiconductors and insulators without moments, the bulk modulus was typically 6% from the measured one (167 crystals), and the shear modulus 4%, mostly too high (57)."}, "notes": ["The constants are the independent ones, in Voigt's notation, with x along a and y in the plane of a and b.", "The first three moduli are a polycrystal's, as Hill's means of Reuss's and Voigt's bounds, and they give the sound speeds and the Debye temperature. The hydrostatic bulk modulus is a single crystal's, in the limit of zero pressure. The minimum conductivity is Cahill's estimate of what vibrations alone would carry in the same solid fully disordered, at high temperature, and isn't the crystal's.", "An elastically stable crystal can still have unstable vibrations.", "The remaining notes are on the crystal's structure and ground state.", "r²SCAN puts Cu's and Ag's filled d levels too high, so such a compound's gap is typically 0.6 to 1.1 eV too narrow, and can close."], "structure": {"cell": {"a": 7.06, "b": 3.761, "c": 12.424}, "sites": [["Ag", "4c", 0.0919, 0.25, 0.0738], ["Y", "4c", 0.3748, 0.25, 0.8487], ["S", "4c", 0.1898, 0.25, 0.5075], ["S", "4c", 0.3934, 0.25, 0.2584]], "relaxed_in": "r²SCAN", "starting_structure": "a calculated one from the Alexandria database"}, "values": {"bulk_modulus_GPa": 77.8, "shear_modulus_GPa": 34.3, "young_modulus_GPa": 89.8, "poisson_ratio": 0.31, "elastically_stable": true, "elastic_constants_GPa": {"C11": 123, "C12": 46.0, "C13": 61.6, "C22": 161, "C23": 46.1, "C33": 113, "C44": 27.2, "C55": 38.0, "C66": 31.0}, "density_g_per_cm3": 5.25, "hydrostatic_bulk_modulus_GPa": 77.5, "bulk_modulus_bounds_GPa": [77.5, 78.1], "shear_modulus_bounds_GPa": [33.3, 35.4], "universal_anisotropy_index": 0.33, "bulk_over_shear_modulus": 2.27, "young_moduli_along_x_y_z_GPa": [85.8, 137, 78.1], "linear_compressibilities_along_x_y_z_per_TPa": [4.28, 3.54, 5.08], "longitudinal_sound_speed_km_per_s": 4.85, "transverse_sound_speed_km_per_s": 2.56, "mean_sound_speed_km_per_s": 2.86, "debye_temperature_K": 310, "minimum_lattice_thermal_conductivity_W_per_m_K": 0.74}, "ground_state": {"method": "r²SCAN", "program": "dft", "energy_above_hull_meV_per_atom": 44, "magnetic_order": "none"}, "notes_on_the_results": {"notes": ["The remaining notes are on the crystal's structure and ground state.", "The crystal lies 44 meV per atom above another structure of this formula, one built by analogy with a form of YCuS₂, in space group Pnma too but with its atoms arranged differently."]}, "run_times": {"this_property": ["r²SCAN relaxation in a fixed cell for the elastic constants, 7 runs (16 atoms, 60 k-points): from 7 s (2 steps) to 33 s (4 steps) on 16 vCPUs, summing to 2.4 min."]}}